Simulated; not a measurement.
{"formula": "K4ReO4", "space_group": "C2/m", "property": "magnetic ground state among collinear orders", "method": {"name": "r²SCAN", "program": "dft", "known_error": "On insulators without a U in our tests, it told rightly whether a magnet has a net moment or is an antiferromagnet in 124 of 135, missed measured ordered moments by 0.4 μB on average, and gave an order to 9 of 22 that really have none."}, "notes": ["The moments are spins alone, and a site's is that within a sphere whose radius is about 0.4 of its atom's shortest bond. That holds only a third to three quarters of a 4d or 5d ion's spin.", "The values with spin–orbit coupling rest on a further run, with no atom moved and the spins started along c. All the others leave it out.", "The magnetic orders were compared without spin–orbit coupling, which is strong on Re, and can change which is lowest."], "caution": "Some of these results are doubtful; see the notes after them.", "values": {"magnetic_order": "antiferromagnetic", "kind_of_order_is_decided_in_this_method": true, "net_moment_μB_per_formula_unit": 0.0, "site_moments_μB": {"Re": [0.38, -0.38], "O": [0.06, -0.06]}, "with_spin_orbit": {"sizes_of_spin_moments_μB": {"Re": 0.37}}, "without_it_on_the_same_k_points": {"sizes_of_spin_moments_μB": {"Re": 0.38}}, "list_of_orders": [{"order": "the ground state's order (spins opposed in half of the Re–Re pairs at 5.64 Å and all at 6.24 Å)", "energy_meV_per_magnetic_atom": -2.1}, {"order": "spins opposed in half of the Re–Re pairs at 5.64 Å and none at 6.24 Å", "energy_meV_per_magnetic_atom": -1.5}, {"order": "spins opposed in all of the Re–Re pairs at 5.64 Å and all at 6.24 Å", "energy_meV_per_magnetic_atom": -1.1}, {"order": "spins opposed in none of the Re–Re pairs at 5.64 Å and all at 6.24 Å", "energy_meV_per_magnetic_atom": -0.5}, {"order": "parallel spins", "energy_meV_per_magnetic_atom": 0}]}, "structure": {"cell": {"a": 9.398, "b": 6.255, "c": 6.236, "beta": 106.91}, "sites": [["K", "4i", 0.195, 0, 0.5821], ["K", "4i", 0.3802, 0, 0.1343], ["Re", "2a", 0, 0, 0], ["O", "8j", 0.1098, 0.2095, 0.1979]], "relaxed_in": "r²SCAN", "starting_structure": "a calculated one, made by putting other elements into a structure from the Materials Project or the Crystallography Open Database and relaxing it with the learned potential PET-OMat"}, "ground_state": {"method": "r²SCAN", "program": "dft", "energy_above_hull_meV_per_atom": 32}, "notes_on_the_results": {"notes": ["By their coarse meshes of k-points, the list's energies can be several meV off.", "Spins are opposed in half of the Re–Re pairs at 5.64 Å and in all at 6.24 Å. The spins form alternating (1 1 −1) layers, 4.3 Å apart.", "This is the lowest state found from seven collinear starts. The list's distances and energies, per Re, are from rougher runs with fewer k-points, on the structure relaxed from parallel spins. With the full k-points, and relaxed only where that promised a gain, this state lies 2.1 meV per Re below parallel spins. The list leaves out further states, from −0.2 up.", "Without a U, the gap in r²SCAN of a compound with moments on an open d shell can be several times too narrow."]}}